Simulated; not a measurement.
{"formula": "Ta3CS3", "space_group": "P2_1/m", "property": "band gap", "method": {"name": "HSE06, without phonons or spin–orbit coupling, but for the values that name the coupling", "program": "dft", "known_error": "In our tests HSE06 closed several narrow gaps, of up to 0.3 eV, and an optical one of 0.75 eV. A zero can also be false where the real crystal has a lower symmetry."}, "notes": ["The calculation keeps the crystal's symmetry, so it could miss a gap that needs orbitals or charges to order, or atoms to pair."], "values": {"band_gap_eV": 0.0, "band_gap_with_spin_orbit_eV": 0.0}, "structure": {"cell": {"a": 7.015, "b": 3.327, "c": 9.716, "beta": 90.5}, "sites": [["Ta", "2e", 0.0848, 0.25, 0.3851], ["Ta", "2e", 0.1342, 0.25, 0.8378], ["Ta", "2e", 0.6801, 0.25, 0.3666], ["C", "2e", 0.1178, 0.25, 0.6097], ["S", "2e", 0.1225, 0.25, 0.1237], ["S", "2e", 0.6168, 0.25, 0.1207], ["S", "2e", 0.619, 0.25, 0.6232]], "relaxed_in": "r²SCAN", "starting_structure": "a calculated one from the Alexandria database"}, "ground_state": {"method": "r²SCAN", "program": "dft", "energy_above_hull_meV_per_atom": 60, "band_gap_eV": 0.0, "band_gap_with_spin_orbit_eV": 0.0, "magnetic_order": "none"}, "notes_on_the_results": {"notes": ["When HSE06 is made self-consistent with spin–orbit coupling, there is still no gap."]}, "run_times": {"this_property": ["HSE06 single point with band energies (14 atoms, 72 k-points, bands at 11 k-points): 38 s on 16 vCPUs (AMD EPYC).", "HSE06 single point (14 atoms, 72 k-points): 26 s on 16 vCPUs (AMD EPYC).", "r²SCAN+SOC single point with band energies (14 atoms, 120 k-points, with a search for the band edges over many further k-points): 22 s on 16 vCPUs (AMD EPYC).", "HSE06+SOC single point with band energies (14 atoms, 72 k-points, bands at 3 k-points): 2.8 min on 32 vCPUs (AMD EPYC).", "Together these used 1.9 vCPU-hours."]}}